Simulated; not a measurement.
{"formula": "Hf3O3N2", "space_group": "Cm", "property": "point defect", "of": {"defect": "Mn on Hf's site", "site": ["Hf", "2a", 0.0527, 0, 0.6809]}, "method": {"name": "HSE06 supercell at one k-point, with the atoms held where r²SCAN left them after a search in PBEsol, and corrected for its size", "program": "VASP 6.6.1, with our DFT code for the band gap and the permittivities, and pydefect 0.10.1 for the correction", "known_error": "Twelve levels of V to Ni in five semiconductors, none an oxide or halide, lay 0.2 eV too near the valence band on average and up to 0.75."}, "notes": ["Only the nearest neighbours are listed, so longer bonds may be left out.", "The remaining notes are on the crystal's structure and ground state.", "The gap in r²SCAN is typically 20 to 30% too narrow, by our tests."], "caution": "Some of these results are doubtful; see the notes after them.", "values": {"host_band_gap_eV": 4.43, "stable_charges": [2, 1, 0, -1, -2], "transition_levels": [{"charges": "+2/+1", "above_valence_band_eV": 0.0, "below_conduction_band_eV": 4.43}, {"charges": "+1/0", "above_valence_band_eV": 0.25, "below_conduction_band_eV": 4.18}, {"charges": "0/-1", "above_valence_band_eV": 0.84, "below_conduction_band_eV": 3.59}, {"charges": "-1/-2", "above_valence_band_eV": 2.39, "below_conduction_band_eV": 2.04}]}, "structure": {"cell": {"a": 10.465, "b": 4.037, "c": 10.541, "beta": 90.37}, "sites": [["Hf", "2a", 0, 0, 0], ["Hf", "2a", 0.0023, 0, 0.378], ["Hf", "2a", 0.0527, 0, 0.6809], ["Hf", "2a", 0.6686, 0, 0.1891], ["Hf", "2a", 0.7135, 0, 0.5004], ["Hf", "2a", 0.7164, 0, 0.8716], ["O", "2a", 0.1076, 0, 0.1846], ["O", "2a", 0.1689, 0, 0.866], ["O", "2a", 0.8147, 0, 0.3211], ["O", "2a", 0.8191, 0, 0.0563], ["O", "2a", 0.9043, 0, 0.5531], ["O", "2a", 0.9083, 0, 0.8248], ["N", "2a", 0.1591, 0, 0.5114], ["N", "2a", 0.5565, 0, 0.3553], ["N", "2a", 0.5621, 0, 0.0102], ["N", "2a", 0.6225, 0, 0.6931]], "relaxed_in": "r²SCAN", "starting_structure": "a calculated one from the Alexandria database"}, "ground_state": {"method": "r²SCAN", "program": "our DFT code", "energy_above_hull_meV_per_atom": 20, "magnetic_order": "none"}, "notes_on_the_results": {"notes": ["Charges from +3 to −3 were calculated, in a supercell of 80 atoms whose images lie 10.5 Å apart. There, at one mean-value k-point, away from Γ, VASP relaxed 42 defect structures with PBEsol, and then, with r²SCAN, the best at each charge that the defect held. A relaxation stops, often at its first step in the second functional, once it is predicted to gain under 4 meV more in the first or 8 meV in the second, and that gain is counted. One that runs out of steps may have up to 50 meV left. The size correction (after Kumagai and Oba) uses a static permittivity of 12 to 22 by axis. Of three sites it is on the one that is lowest at a charge of +3, by 0.81 and 1.44 eV in PBEsol. Its other charges were started only there, and on another site its levels may differ. Of the six sites that Hf has, only three were calculated.", "VASP then ran HSE06 on six of the defect's structures and on the perfect cell, with the atoms held. Those are the states that were stable in r²SCAN or might become so, and the hybrid hasn't tested any other charge. The valence-band top is the perfect cell's highest level, moved by r²SCAN's step from its k-point to the true top, and the gap of 4.4 eV is HSE06's by our DFT code. These values leave out spin–orbit coupling, which narrows the ground state's gap by 0.03 eV.", "As the Fermi level rises through the gap, the defect's charge goes from +2 to +1, then 0, then −1, then −2. (+2/+1) lies 0.00 eV above the valence-band top and 4.43 eV below the conduction-band bottom. (+1/0) lies 0.25 eV above the valence-band top and 4.18 eV below the conduction-band bottom. (0/−1) lies 0.84 eV above the valence-band top and 3.59 eV below the conduction-band bottom. (−1/−2) lies 2.39 eV above the valence-band top and 2.04 eV below the conduction-band bottom.", "Counting from the valence-band top, the study from r²SCAN's energies, in the same gap, has (+3/+2) at 0.11 eV; (+2/+1) at 0.32 eV; (+1/0) at 0.64 eV; (0/−1) at 1.30 eV; (−1/−2) at 2.67 eV.", "At a charge of +2, with one unpaired electron and 70% of the atoms' spin on one Mn, it has 3 N at 1.73 to 1.77 Å and 1 O at 1.82 Å, where Hf had 3 O at 2.05 to 2.29 Å and 3 N at 2.11 to 2.15 Å (of which 2 O are now 2.66 to 2.99 Å away), and lies 0.5 Å off the site. At a charge of +1, with two unpaired electrons and 80% of the atoms' spin on one Mn, it has 1 O at 1.81 Å and 3 N at 1.81 to 1.90 Å, where Hf had 3 O at 2.05 to 2.29 Å and 3 N at 2.11 to 2.15 Å (of which 2 O are now 2.44 to 2.84 Å away), and lies 0.3 Å off the site. At a charge of 0, with three unpaired electrons and 90% of the atoms' spin on one Mn, it has 3 N at 1.86 to 2.08 Å and 3 O at 1.90 to 2.41 Å, where Hf had 3 O at 2.05 to 2.29 Å and 3 N at 2.11 to 2.15 Å. At a charge of −1, with four unpaired electrons and 93% of the atoms' spin on one Mn, it has 3 N at 1.91 to 2.13 Å and 2 O at 2.09 to 2.16 Å, where Hf had 3 O at 2.05 to 2.29 Å and 3 N at 2.11 to 2.15 Å (of which 1 O is now 2.58 Å away). At a charge of −2, with five unpaired electrons and 95% of the atoms' spin on one Mn, it has 2 O at 2.09 to 2.21 Å and 3 N at 2.17 to 2.25 Å, where Hf had 3 O at 2.05 to 2.29 Å and 3 N at 2.11 to 2.15 Å (of which 1 O is now 2.56 Å away).", "At a charge of +3, HSE06 leaves a force of 1.2 eV/Å, net of any in the perfect cell, on an atom of a localised state that misses being stable by 0.35 eV, so that state might gain up to some tenths of an eV by relaxing.", "At a charge of −1 at least one starting structure didn't settle, or rearranged the whole cell, and is left out. Where Mn has a partly filled d or f shell, its levels are less sure, since its structures and spins are r²SCAN's, and a hybrid too can misplace such a shell. That near the valence-band top, and at so high a charge, (+2/+1) may not lie in the gap at all, given the error of the correction for the cell's size.", "In the study in r²SCAN, the last hole at a charge of +2 is bound hardly more deeply, if at all, than one that traps itself in the perfect crystal, which gains perhaps 0.27 eV with its self-interaction avoided. So it may belong or pass to the host, and that charge may not be stable. HSE06 often makes so wide a gap too narrow, by a few tenths of an eV or, in the widest, by over 2 eV, so levels may lie further from one edge or both than is given, and one just inside the true gap may be missed.", "The remaining notes are on the crystal's structure and ground state.", "The crystal lies 20 meV per atom above another structure of this formula, one from our own calculations in space group Cmc2_1."]}, "run_times": {"this_property": ["Our DFT code, r²SCAN single point (16 atoms, 48 k-points): 20 s on 4 vCPUs (AMD EPYC).", "Our DFT code, HSE06 single point with band energies (16 atoms, 24 k-points, bands at 3 k-points): 87 s on 16 vCPUs (AMD EPYC).", "Our DFT code, r²SCAN single point with band energies (16 atoms, 98 k-points, bands at 4 k-points): 25 s on 4 vCPUs (AMD EPYC).", "Our DFT code, r²SCAN DFPT Γ-point phonons, permittivity and Born charges with their ground state (16 atoms, 48 k-points, further k-points of its own for the field's response): 89 s on 16 vCPUs (AMD EPYC).", "pydefect, finite-size charge corrections, 47 runs: 2 to 3 s each on 4 vCPUs, summing to 1.8 min.", "Its runs, timed or not, include those on the perfect crystal, and the semilocal search for the defect's structures."]}}